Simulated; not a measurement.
{"formula": "NaBaIrH6", "space_group": "F-43m", "property": "lattice thermal conductivity", "of": {"temperature_K": 600}, "method": {"name": "the phonons' Boltzmann equation with three-phonon, four-phonon and isotope scattering, and wave-like tunnelling between branches, on forces from r²SCAN", "program": "The DFT code, phono3py 4.13 and FourPhonon 1.3, with our own scripts for the force constants", "known_error": "In our tests near 300 K, some in PBEsol, crystals that were too anharmonic for this method or had imaginary modes came out at 0.3 to 4 times the measured value."}, "notes": ["The crystal is taken as perfectly ordered, and any mixing of its elements on one kind of site, as in a solid solution, would usually lower the conductivity, and greatly if their masses differ widely.", "Wavevectors q are in the reciprocal axes of the conventional cell.", "The values leave out spin–orbit coupling.", "The remaining notes are on the crystal's structure and ground state.", "The gap in r²SCAN is typically 20 to 30% too narrow, by our tests.", "With spin–orbit coupling a gap in r²SCAN is usually too narrow, so it needn't be nearer the real one than the gap without."], "caution": "Some of these results are doubtful; see the notes after them.", "structure": {"cell": {"a": 7.789}, "sites": [["Na", "4a", 0, 0, 0], ["Ba", "4b", 0.5, 0.5, 0.5], ["Ir", "4c", 0.25, 0.25, 0.25], ["H", "24g", 0.0351, 0.25, 0.25]], "relaxed_in": "r²SCAN", "starting_structure": "a calculated one from the Materials Project"}, "values": {"conductivity_W_per_m_K": null}, "ground_state": {"method": "r²SCAN", "program": "dft", "energy_above_hull_meV_per_atom": 0, "magnetic_order": "none"}, "notes_on_the_results": {"notes": ["The conductivity isn't settled, since the calculation gives its phonons a mean width of 39.8% of their frequencies, counting none as over 100%, which is too wide for the method, whose limit is 8%. That width may be the method's error, since the crystal has stiff bonds, with phonons up to 2032 cm⁻¹, and where such bonds swing, as in a molecular ion, this method can overstate four-phonon scattering. Without four-phonon scattering, whose calculated rates are unsure once they are so high, the mean width would be 6.9%. The fitted force constants give no imaginary phonon.", "The solution itself came to 1.09 W/(m K), as a mean over directions. That and the figures below may be far off, and count as no values. In our tests, crystals that were too anharmonic mostly came out at 0.4 to 0.9 times their measured conductivities, but CuI at 4 times. The force constants were fitted to the forces in 72 randomly displaced supercells, with Born charges found by perturbation theory with r²SCAN.", "The heat capacity is 2.29 MJ/(m³ K). In displacements as large as classical thermal motion's, the cubic forces are 29% of the harmonic ones. The strongest bonds set that figure, which says little of a loosely held atom. Over all the modes, most of which carry little heat, the phonons' widths are on average 39.8% of their frequencies, and would be 6.9% without four-phonon scattering. Four-phonon collisions make 42% of the scattering of those that carry the heat.", "Half of the heat is carried by phonons below 30 cm⁻¹, and nine tenths below 92, in a spectrum that reaches 2032 and whose widest gap runs from 948 to 1641. Half is carried by free paths of over 3.7 nm, in modes that hold 0.61% of the heat capacity. Half is carried by phonons that are faster than 1.8 km/s, and half by those that live longer than 1.7 ps. These medians follow whichever modes still carry the heat, so more scattering can raise them.", "By frequency, in steps of 20 cm⁻¹ from zero, the shares of the heat are 10, 51, 20, 7, 3 and 5%, with 4% above 120. By branch, counted from the lowest at each wavevector, the first 6 carry 15, 31, 43, 2, 0 and 2%, and the other 21 together 6%.", "These are the 8 modes with the largest shares of the heat on this mesh of 1,331 wavevectors, each with its number of equivalent wavevectors, its frequency, speed and lifetime, and their joint share: branch 3 at q = (1/11, 1/11, 1/11), ×8, 23 cm⁻¹, 3.3 km/s, 7.4 ps, 13.4%; branch 3 at q = (2/11, 0, 0), ×6, 27 cm⁻¹, 3.4 km/s, 8.3 ps, 10.9%; branch 2 at q = (3/11, 1/11, 1/11), ×24, 24 cm⁻¹, 2.0 km/s, 3.0 ps, 4.0%; branch 3 at q = (3/11, 1/11, 1/11), ×24, 42 cm⁻¹, 3.0 km/s, 1.2 ps, 3.9%; branch 1 at q = (1/11, 1/11, 1/11), ×8, 12 cm⁻¹, 1.8 km/s, 7.1 ps, 3.7%; branch 2 at q = (1/11, 1/11, 1/11), ×8, 12 cm⁻¹, 1.8 km/s, 7.1 ps, 3.7%; branch 2 at q = (2/11, 2/11, 0), ×12, 21 cm⁻¹, 1.8 km/s, 4.7 ps, 2.9%; branch 2 at q = (4/11, 2/11, 0), ×24, 31 cm⁻¹, 1.9 km/s, 1.9 ps, 2.1%. The modes nearest Γ also stand for the longer waves that the mesh misses, so their shares, and those of the lowest frequencies, depend on the mesh. The four-phonon rates are sampled at random, so the lifetime and share of a mode that is scattered mostly that way can be far off.", "It would be 42% higher without four-phonon scattering, the same with one isotope of each element, and the same by relaxation times, which treat every collision as resisting the flow. Tunnelling between modes gives 78% of it, or 0.85 W/(m K), which is left out of the shares of the heat above. Our own correction for the longest sound waves, which phono3py's mesh samples poorly, gives 3% of the conductivity. In grains of 100 nm, whose walls scatter every phonon, it is 1.07 W/(m K), or 98% as much. That includes 0.85 W/(m K) of tunnelling, which was calculated again with the walls' scattering added to the modes' widths. Of the heat in those grains, tunnelling aside, half is carried below 33 cm⁻¹ and nine tenths below 99, and the lowest three branches carry 89%. Tunnelling isn't calculated again for the mean values without four-phonon scattering and with one isotope of each element, but is held at 0.85 W/(m K).", "By the fitted force constants, the lowest optical mode at Γ is 102 cm⁻¹, with 68% of its kinetic energy on Na and 25% on Ir; and the lowest mode of the waves that double the cell, at X, is 43 cm⁻¹, moving the atoms mostly across the wavevector, with 46% of its kinetic energy on Ir, 36% on Ba and 17% on Na. A mode can be low because its atoms are heavy, so these shares needn't show which atom is held most loosely.", "At 600 K its phonons are strongly damped. Heat then also shifts their frequencies, which is left out, and can change the value by a third or more. The widths and the four-phonon share may be too high, and the conductivity too low, since the crystal has stiff bonds, with phonons up to 2032 cm⁻¹, and where such bonds swing, as in a molecular ion, this method can overstate four-phonon scattering. Hydrogen's zero-point motion is large, and its effect on the force constants is left out. In our test, r²SCAN gave LiH 1.5 times its measured conductivity, and NaH 3 times a pressed pellet's.", "A separate calculation of its harmonic spectrum, by frozen waves, found no imaginary mode at its own wavevectors."]}, "run_times": {"this_property": ["Drawing of randomly displaced supercells: 1 s on 4 vCPUs (AMD EPYC).", "r²SCAN single point, 30 runs: from 5 s (45 atoms, 12 k-points) to 12 s (45 atoms, 3×3×3 k-mesh) on 16 vCPUs (AMD EPYC), summing to 3.7 min.", "r²SCAN single point, 46 runs: from 9 s (27 atoms, 18 k-points) to 16 s (45 atoms, 9 k-points) on 4 vCPUs (AMD EPYC), summing to 9.8 min.", "r²SCAN DFPT permittivity and Born charges with their ground state (9 atoms, 4×4×4 k-mesh, further k-points of its own for the field's response): 10 s on 4 vCPUs (AMD EPYC).", "phono3py and FourPhonon, phonon Boltzmann transport with three-phonon scattering and randomly sampled four-phonon processes, after a fit of force constants to given forces (9 atoms, 1,331 three-phonon q-points): 52 s on 16 vCPUs (AMD EPYC).", "Together these used 1.9 vCPU-hours."]}}